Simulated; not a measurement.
{"formula": "TaSe2", "space_group": "Pm", "property": "orbital make-up of the electronic states", "method": {"name": "r²SCAN+rVV10, with Löwdin's projections of the states", "program": "our DFT code", "known_error": "In our tests on 61 crystals, our DFT code and VASP agreed within 0.05 eV on a centre and 1 point on a share nine times in ten, but another choice of orbitals often changes a share by 10 to 60% of itself, and typically moves a centre by 0.1 eV, or by 0.3 for an early metal's d and 0.7 for a metal's p."}, "notes": ["Our DFT code projects the states on free atoms' orbitals, made orthogonal by Löwdin's method, and our own script averages over energy, so counts and shares are approximate.", "A shell's centre is the mean energy of the middle 80% of its filled states, over all its element's atoms, and its marks are the means around their 10% and 90% points. Its count includes its share of the bonds, so a formally empty shell has one too.", "Energies are from the valence-band top, and states are counted down to −17 eV. A shell may have gaps between its marks, so its centre is a mean and needn't be a level. Weight in a distant band can pull a mark far out, and the centre too.", "The shares of the highest filled and the lowest empty state are means over any states that are degenerate with them. Those within 0.3 eV can differ, since a flatter band nearby can outweigh that state.", "The rest of the states lies in shells that aren't named, such as most elements' outer s, or in no orbital, as between the atoms. Most metals' empty p shells aren't projected on, so their neighbours' counts and shares take in part of that weight.", "These states are calculated without spin–orbit coupling, which would split Se 4p and Ta 5d, and could mix or swap the make-up of the band edges.", "The remaining notes are on the crystal's structure and ground state.", "The ground state's two gaps alone don't show whether spin–orbit coupling has inverted the bands.", "The magnetic orders were compared without spin–orbit coupling, which is strong on Ta, and can change which is lowest.", "r²SCAN+rVV10 can choose the wrong magnetic order, or give one to a crystal that really has none."], "caution": "The crystal's structure or ground state is in some doubt; see the notes after the results.", "structure": {"cell": {"a": 5.969, "b": 3.456, "c": 6.794, "beta": 107.12}, "sites": [["Ta", "1a", 0, 0, 0], ["Ta", "1b", 0.4974, 0.5, 0.9999], ["Se", "1a", 0.245, 0, 0.7424], ["Se", "1a", 0.4179, 0, 0.258], ["Se", "1b", 0.7457, 0.5, 0.7447], ["Se", "1b", 0.9169, 0.5, 0.2558]], "relaxed_in": "r²SCAN+rVV10", "starting_structure": "a calculated one from the Alexandria database"}, "values": {"filled_shells": {"Ta 5d": {"electrons_per_atom": 3.9, "centre_eV": null, "lower_mark_eV": null, "upper_mark_eV": -0.3}, "Se 4p": {"electrons_per_atom": 4.3, "centre_eV": -2.99, "lower_mark_eV": -5.2, "upper_mark_eV": -1.2}}, "shares_within_0.3_eV_of_the_valence_band_top_percent": {"Ta 5d": 71, "Se 4p": 24, "the rest": 5}, "shares_within_0.3_eV_of_the_conduction_band_bottom_percent": {"Ta 5d": 77, "Se 4p": 17, "the rest": 5}, "shares_of_the_highest_filled_state_percent": {"Ta 5d": 71, "Se 4p": 23, "the rest": 5}, "shares_of_the_lowest_empty_state_percent": {"Ta 5d": 76, "Se 4p": 17, "the rest": 7}}, "ground_state": {"method": "r²SCAN+rVV10", "program": "our DFT code", "energy_above_hull_meV_per_atom": 0, "magnetic_order": "antiferromagnetic"}, "notes_on_the_results": {"notes": ["Part of Ta 5d lies far down, among the s bands, which pull its lower mark down to −8.6 eV, and can pull its centre too, which comes out at −2.85 eV, so neither is given as a value.", "The remaining notes are on the crystal's structure and ground state.", "The crystal's structure is within 0.1 Å of space group R3m.", "The crystal's relaxation began in space group Fmm2 with 3 atoms in the primitive cell, and didn't keep that symmetry.", "Calculated moments can open a gap as narrow as this crystal's in one that is really a metal, as r²SCAN's do in TaSe₂, though a real gap may also be wider."]}, "run_times": {"this_property": ["Our DFT code, r²SCAN+rVV10 single point with density of states (12 atoms, 135 k-points, 720-point k-mesh for the density of states, spin-polarised): 2.0 min on 16 vCPUs (AMD EPYC)."]}}